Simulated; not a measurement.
{"formula": "RbAgAl2I8", "space_group": "P-3", "property": "Bader charges", "method": {"name": "r²SCAN+rVV10, with Bader's analysis of the density", "program": "our DFT code", "known_error": "In our tests on over 100 crystals, our DFT code's and VASP's mean charges of an element differed by 0.01 e in the median, and by about 0.3 e at most, in perchlorates, where our DFT code's match a calculation with all the electrons."}, "notes": ["Sites are numbered by element in the order of the structure's list, and are given only where an element's atoms differ by 0.05 e or more.", "A Bader charge is not an oxidation state: in a salt it's usually smaller, and in an alloy it also counts how the atoms share the space.", "Our own script averages the atoms' charges, and gives any maximum of the density on a bond between two like atoms of a non-metal or metalloid to those atoms.", "The values leave out spin–orbit coupling.", "The remaining notes are on the crystal's structure and ground state.", "r²SCAN+rVV10 puts Cu's and Ag's filled d levels too high, so such a compound's gap is typically 1 to 2 eV too narrow, and can close.", "With spin–orbit coupling a gap in r²SCAN+rVV10 is usually too narrow, so it needn't be nearer the real one than the gap without."], "structure": {"cell": {"a": 7.243, "c": 10.349}, "sites": [["Rb", "1a", 0, 0, 0], ["Ag", "1b", 0, 0, 0.5], ["Al", "2d", "1/3", "2/3", 0.2496], ["I", "2d", "1/3", "2/3", 0.0042], ["I", "6g", -0.0038, 0.3322, 0.3251]], "relaxed_in": "r²SCAN+rVV10", "starting_structure": "a calculated one from the Alexandria database"}, "values": {"mean_charges_e": {"Rb": 0.88, "Ag": 0.42, "Al": 2.18, "I": -0.71}, "charges_of_unlike_sites_e": {"I1": -0.76, "I2": -0.69}, "mean_basin_volumes_Å3": {"Rb": 33.9, "Ag": 20.9, "Al": 6.8, "I": 50.2}}, "ground_state": {"method": "r²SCAN+rVV10", "program": "our DFT code", "energy_above_hull_meV_per_atom": 11, "magnetic_order": "none"}, "run_times": {"this_property": ["Our DFT code, r²SCAN+rVV10 single point with Bader charges (12 atoms, 81 k-points): 35 s on 4 vCPUs (Intel Xeon)."]}}